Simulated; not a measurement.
{"formula": "TlNpNbO6", "space_group": "P-31c", "property": "magnetic ground state among collinear orders", "method": {"name": "r²SCAN+U (U = 1 eV on Np)", "program": "dft", "known_error": "Our tests don't give its error for the magnetic order of a compound of Np or Pu, and it can choose the wrong order, or give one to a crystal that really has none."}, "notes": ["The moments are spins alone, and a site's is that within a sphere whose radius is about 0.4 of its atom's shortest bond.", "The values with spin–orbit coupling rest on a further run, with no atom moved and the spins started along c. All the others leave it out. A small change in an actinide's spin doesn't show that the coupling matters little.", "The moments on neptunium are the spins alone, without the orbital moment, which opposes the spin and is usually as large or larger. The real moments on neptunium, and their order, may be quite different, or they may vanish.", "With spin–orbit coupling a gap in r²SCAN+U is usually too narrow, so it needn't be nearer the real one than the gap without."], "caution": "Some of these results are doubtful; see the notes after them.", "values": {"magnetic_order": "ferromagnetic", "kind_of_order_is_decided_in_this_method": false, "net_moment_μB_per_formula_unit": 1.0, "magnetisation_T": 0.073, "site_moments_μB": {"Np": 1.06, "O": -0.05}, "with_spin_orbit": {"sizes_of_spin_moments_μB": {"Np": 0.97}, "net_spin_moment_μB_per_formula_unit": 0.94}, "without_it_on_the_same_k_points": {"sizes_of_spin_moments_μB": {"Np": 1.06}, "net_spin_moment_μB_per_formula_unit": 1.0}, "list_of_orders": [{"order": "spins opposed in 2/3 of the Np–Np pairs at 5.53 Å and 1/3 at 6.79 Å", "energy_meV_per_magnetic_atom": -0.2}, {"order": "spins opposed in 2/3 of the Np–Np pairs at 5.53 Å and half at 6.79 Å", "energy_meV_per_magnetic_atom": -0.2}, {"order": "spins opposed in 2/3 of the Np–Np pairs at 5.53 Å and 2/3 at 6.79 Å", "energy_meV_per_magnetic_atom": -0.2}, {"order": "parallel spins", "energy_meV_per_magnetic_atom": 0}]}, "structure": {"cell": {"a": 5.532, "c": 11.975}, "sites": [["Tl", "2b", 0, 0, 0], ["Np", "2c", "1/3", "2/3", 0.25], ["Nb", "2d", "2/3", "1/3", 0.25], ["O", "12i", 0.0092, 0.3895, 0.6596]], "relaxed_in": "r²SCAN+U (U = 1 eV on Np)", "starting_structure": "a calculated one from the Alexandria database"}, "ground_state": {"method": "r²SCAN+U", "program": "dft", "energy_above_hull_meV_per_atom": 81}, "notes_on_the_results": {"notes": ["By their coarse meshes of k-points, the list's energies can be several meV off.", "The lowest orders that were compared lie within 1 meV per magnetic atom of each other, so in this method the crystal would order only below about 10 K, if at all, unless other pairs of spins couple more strongly.", "The magnetic order is undecided, since the lowest states are too close to rank with confidence. One of them has opposed spins and no net moment, and the values are for another.", "No state is clearly lower than this one, of those found from seven collinear starts. The list's distances and energies, per Np, are from rougher runs with fewer k-points, on the structure relaxed from parallel spins. With the full k-points, and relaxed only where that promised a gain, the best other state lies 0.2 meV per Np lower. That is so slight that parallel spins are shown by convention. The gap depends on the order: in r²SCAN+U and on the same k-points, another state, with opposed spins and no net moment, has a gap that is 0.11 eV wider. The list leaves out further states, from 0.0 up.", "The electrons with a U may settle in several states, and this is the lowest that a search found in this cell."]}}